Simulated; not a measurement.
{"formula": "Rb2SrCdF6", "space_group": "Fm-3m", "property": "spin–orbit splittings at the band edges", "method": {"name": "r²SCAN with spin–orbit coupling", "program": "dft", "known_error": "In our tests on 11 semiconductors with no atom heavier than tellurium, r²SCAN's split-off energies were typically 5% under the measured ones (in Carrier and Wei, arXiv:cond-mat/0403409), while its gaps are usually too narrow, and its spin splittings have had only one test against measurement (Sakano et al., arXiv:1205.3005)."}, "notes": ["The bands, and so the gap, were made self-consistent with spin–orbit coupling, with no atom moved.", "The crystal has an inversion, which with time reversal keeps every level twofold, so no band's spins are split.", "The remaining notes are on the crystal's structure and ground state.", "The gap of a halide in r²SCAN is typically 25 to 35% too narrow, by our tests."], "values": {"r²SCAN_gap_without_the_coupling_eV": 5.49, "r²SCAN_gap_with_the_coupling_eV": 5.47, "valence_top_at": "L", "conduction_bottom_at": "Γ", "valence_spin_splitting_meV": 0, "valence_spin_splitting_coefficient_α_eV_Å": 0, "conduction_spin_splitting_meV": 0, "conduction_spin_splitting_coefficient_α_eV_Å": 0}, "structure": {"cell": {"a": 9.131}, "sites": [["Rb", "8c", 0.25, 0.25, 0.25], ["Sr", "4a", 0, 0, 0], ["Cd", "4b", 0.5, 0.5, 0.5], ["F", "24e", 0.2578, 0, 0]], "relaxed_in": "r²SCAN", "starting_structure": "a calculated one from the Alexandria database"}, "ground_state": {"method": "r²SCAN", "program": "dft", "energy_above_hull_meV_per_atom": 42, "magnetic_order": "none"}, "notes_on_the_results": {"notes": ["Without the coupling, neither edge is a threefold level that lies clear of the other bands, so no split-off energy is given."]}, "run_times": {"this_property": ["r²SCAN+SOC single point with band energies (10 atoms, 4×4×4 k-mesh, with a search for the band edges over many further k-points): 3 s on 16 vCPUs (AMD EPYC)."]}}